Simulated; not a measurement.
{"formula": "Tl2Cu2HfS4", "space_group": "C2/m", "property": "refractive index and optical absorption", "method": {"name": "r²SCAN by independent particles, moved to HSE06's gap, without excitons, local fields, phonons or spin–orbit coupling", "program": "dft", "known_error": "In our tests on 54 crystals with direct gaps over 1.2 eV, it missed the refractive index measured below the gap by 3% on average, while Abbe numbers were about a quarter too high, and absorption near the edge was often only half the measured."}, "notes": ["The onsets share the error of HSE06's gap. In our tests on nine compounds of Cu with an early transition metal, HSE06 was usually too wide, by 0.3 eV on average, and in two such oxides of Ag it was within 0.25.", "The remaining notes are on the crystal's structure and ground state.", "r²SCAN puts Cu's and Ag's filled d levels too high, so such a compound's gap is typically 0.6 to 1.1 eV too narrow, and can close."], "caution": "Some of these results are doubtful; see the notes after them.", "values": {"refractive_index_at_long_wavelengths": 2.98, "electronic_permittivity": 8.86, "refractive_index_at_589_nm": 3.42, "refractive_index_at_589_nm_by_polarisation": {"at 4° from c": 3.3, "along b": 3.39, "nearly perpendicular to the bc plane": 3.56}, "birefringence_at_long_wavelengths": 0.213, "birefringence_at_589_nm": 0.255, "abbe_number": null, "onset_of_direct_absorption_at_1_per_μm_eV": 1.49, "onset_above_band_gap_eV": 0.29, "onset_of_direct_absorption_at_10_per_μm_eV": 2.63, "direct_absorption_at_589_nm_per_μm": 2.0, "efficiency_of_an_ideal_solar_cell_0.5_μm_thick_by_direct_absorption_percent": 23.3}, "structure": {"cell": {"a": 13.848, "b": 3.763, "c": 7.702, "beta": 108.88}, "sites": [["Tl", "4i", 0.141, 0, 0.5722], ["Cu", "4i", 0.3189, 0, 0.0158], ["Hf", "2a", 0, 0, 0], ["S", "4i", 0.1935, 0, 0.1718], ["S", "4i", 0.4824, 0, 0.2172]], "relaxed_in": "r²SCAN", "starting_structure": "a calculated one, made by putting other elements into a structure from the Materials Project or the Crystallography Open Database and relaxing it with the learned potential PET-OMat"}, "ground_state": {"method": "r²SCAN", "program": "dft", "energy_above_hull_meV_per_atom": 5, "magnetic_order": "none"}, "notes_on_the_results": {"notes": ["Every transition is moved up by 0.65 eV, which makes the least direct gap 1.25 eV, as in HSE06. The band gap in HSE06 is 1.19 eV, and without phonons nothing is absorbed between the two.", "The transition across r²SCAN's least direct gap, at Γ, is weak: its Kane energy 2|p|²/m is 0.13 eV, as a mean over polarisations. The first transition at that point whose mean Kane energy is 1 eV or more lies 1.80 eV higher.", "Some polarisation reaches 1 per μm at 1.27 eV, and at 2.09 eV all of them do, a spread of 0.82 eV. The first polarisation lies along b and the last nearly perpendicular to the ab plane, 90° apart. In between, the strongest absorption falls back to 1.7 per μm, at 1.71 eV.", "Up to 8 eV, the mean ε₂, smoothed by 0.1 eV, has peaks of 12 at 3.4 eV and 9.3 at 6.5 eV.", "Light of 589 nm lies above the direct gap, so the index there is the real part of a complex one, which we haven't tested and which can change fast with the wavelength. The mean index rises by 0.5332 from 656 to 486 nm, for an Abbe number of 4.5, which doesn't count, since the crystal absorbs at or near those wavelengths.", "Sunlight (AM1.5G) offers 40.3 mA/cm² above the band gap of 1.19 eV, of which a film 500 nm thick on a mirror, with no reflection at its front, absorbs 28.4 by direct transitions. With only the radiative loss of a perfect absorber with that gap, a film's efficiency would be 23.3%. That is as uncertain as the absorption near the edge.", "The shift exceeds the gap that it corrects, so the strength of the absorption near the edge is uncertain. If p, d or f levels of Tl form a band edge, spin–orbit coupling mixes them, which can brighten a weak or forbidden transition, though not one that parity forbids, and can shrink the spread between polarisations.", "Spin–orbit coupling, which is left out, narrows the band gap by 0.12 eV, but hardly changes the least direct one."]}, "run_times": {"this_property": ["HSE06 single point with band energies (9 atoms, 96 k-points, bands at 4 k-points): 26 s on 16 vCPUs (AMD EPYC).", "r²SCAN single point with independent-particle optics (9 atoms, 200 k-points, 100-point k-mesh for the optics, 99 bands, k·p interpolation between the k-points): 64 s on 4 vCPUs (Intel Xeon).", "r²SCAN single point with independent-particle optics (9 atoms, 200 k-points, 1 k-point for the optics, 19 empty bands): 30 s on 4 vCPUs (Intel Xeon).", "Together these used 13 vCPU-minutes."]}}